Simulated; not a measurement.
{"formula": "MgTiSiO5", "space_group": "Cc", "property": "Raman spectrum", "method": {"name": "harmonic modes at Γ, from force constants, Born charges and Raman tensors by perturbation theory in r²SCAN, with Placzek's formula for a powder's areas at 532 nm and 300 K, off resonance", "program": "The DFT code, with our own scripts for the modes, their symmetries and their areas", "known_error": "In our tests on 40 insulators, half of 110 measured Raman lines were met within 1.4%, and nine in ten within 7%; the line of largest area was the one that is measured strongest in 8 of 10 crystals (whose spectra we took from memory), and no efficiency was set against a measured one."}, "notes": ["Strongest means of largest area. Widths aren't calculated, and a narrow line may stand taller.", "Only a few kinds of bond are examined in naming a mode's motion, so it may also stretch others.", "Stability away from Γ wasn't calculated.", "The remaining notes are on the crystal's structure and ground state.", "In a wide-gap oxide of Ti, V, Nb, Ta, Mo or W, the gap in r²SCAN is typically 0 to 15% below the measured edge of absorption, by our tests."], "caution": "The crystal's structure or ground state is in some doubt; see the notes after the results.", "structure": {"cell": {"a": 6.817, "b": 8.139, "c": 7.076, "beta": 115.12}, "sites": [["Mg", "4a", 0, 0.1771, 0], ["Ti", "4a", 0.0668, 0.5108, 0.3018], ["Si", "4a", 0.0835, 0.1583, 0.5641], ["O", "4a", 0.0221, 0.2549, 0.7336], ["O", "4a", 0.0647, 0.4149, 0.0656], ["O", "4a", 0.1728, 0.2883, 0.4447], ["O", "4a", 0.2486, 0.0078, 0.681], ["O", "4a", 0.3795, 0.447, 0.901]], "relaxed_in": "r²SCAN", "starting_structure": "a calculated one from the Alexandria database"}, "values": {"lines_allowed_by_symmetry": 45, "strongest_line_cm-1": 101, "strongest_line_percent_of_area": 53, "strongest_line_efficiency_1e-9_per_cm_per_sr": 1800, "total_efficiency_1e-9_per_cm_per_sr": 3300, "lines": [{"frequency_cm-1": 86, "symmetry": "A″", "area_percent_of_strongest": "<1", "kinetic_energy_and_motion": "O 80%; turns SiO₄ groups"}, {"frequency_cm-1": 101, "symmetry": "A′", "area_percent_of_strongest": 100, "kinetic_energy_and_motion": "Ti 58%, O 34%; stretches Ti–O"}, {"frequency_cm-1": 136, "symmetry": "A″", "area_percent_of_strongest": 2, "kinetic_energy_and_motion": "O 69%, Mg 17%"}, {"frequency_cm-1": 154, "symmetry": "A′", "area_percent_of_strongest": 33, "kinetic_energy_and_motion": "O 38%, Ti 38%, Mg 19%"}, {"frequency_cm-1": 163, "symmetry": "A′", "area_percent_of_strongest": 7, "kinetic_energy_and_motion": "O 65%, Ti 18%"}, {"frequency_cm-1": 193, "symmetry": "A′", "area_percent_of_strongest": 2, "kinetic_energy_and_motion": "Mg 80%"}, {"frequency_cm-1": 193, "symmetry": "A″", "area_percent_of_strongest": 1, "kinetic_energy_and_motion": "O 66%, Si 15%"}, {"frequency_cm-1": 214, "symmetry": "A′", "area_percent_of_strongest": 2, "kinetic_energy_and_motion": "O 56%, Mg 26%, Ti 16%"}, {"frequency_cm-1": 216, "symmetry": "A″", "area_percent_of_strongest": 1, "kinetic_energy_and_motion": "Mg 71%, O 16%"}, {"frequency_cm-1": 231, "symmetry": "A″", "area_percent_of_strongest": "<1", "kinetic_energy_and_motion": "Mg 52%, O 32%"}, {"frequency_cm-1": 277, "symmetry": "A″", "area_percent_of_strongest": "<1", "kinetic_energy_and_motion": "O 65%, Mg 19%"}, {"frequency_cm-1": 278, "symmetry": "A′", "area_percent_of_strongest": "<1", "kinetic_energy_and_motion": "O 84%"}, {"frequency_cm-1": 295, "symmetry": "A′", "area_percent_of_strongest": 1, "kinetic_energy_and_motion": "O 54%, Ti 23%"}, {"frequency_cm-1": 300, "symmetry": "A″", "area_percent_of_strongest": "<1", "kinetic_energy_and_motion": "O 58%, Ti 23%"}, {"frequency_cm-1": 309, "symmetry": "A″", "area_percent_of_strongest": 1, "kinetic_energy_and_motion": "O 64%, Ti 25%"}, {"frequency_cm-1": 325, "symmetry": "A′", "area_percent_of_strongest": "<1", "kinetic_energy_and_motion": "O 68%, Ti 18%"}, {"frequency_cm-1": 331, "symmetry": "A′", "area_percent_of_strongest": "<1", "kinetic_energy_and_motion": "O 74%, Ti 16%"}, {"frequency_cm-1": 339, "symmetry": "A″", "area_percent_of_strongest": "<1", "kinetic_energy_and_motion": "O 67%"}, {"frequency_cm-1": 344, "symmetry": "A′", "area_percent_of_strongest": "<1", "kinetic_energy_and_motion": "O 65%, Mg 20%"}, {"frequency_cm-1": 352, "symmetry": "A″", "area_percent_of_strongest": "<1", "kinetic_energy_and_motion": "O 52%, Ti 35%"}, {"frequency_cm-1": 368, "symmetry": "A′", "area_percent_of_strongest": "<1", "kinetic_energy_and_motion": "O 68%, Mg 23%"}, {"frequency_cm-1": 369, "symmetry": "A″", "area_percent_of_strongest": "<1", "kinetic_energy_and_motion": "O 80%"}, {"frequency_cm-1": 389, "symmetry": "A″", "area_percent_of_strongest": "<1", "kinetic_energy_and_motion": "O 62%, Ti 35%"}, {"frequency_cm-1": 402, "symmetry": "A′", "area_percent_of_strongest": 4, "kinetic_energy_and_motion": "O 82%"}, {"frequency_cm-1": 440, "symmetry": "A′", "area_percent_of_strongest": 5, "kinetic_energy_and_motion": "O 55%, Mg 28%"}, {"frequency_cm-1": 453, "symmetry": "A″", "area_percent_of_strongest": 2, "kinetic_energy_and_motion": "O 47%, Mg 41%"}, {"frequency_cm-1": 469, "symmetry": "A′", "area_percent_of_strongest": 6, "kinetic_energy_and_motion": "O 95%; stretches Ti–O"}, {"frequency_cm-1": 491, "symmetry": "A″", "area_percent_of_strongest": "<1", "kinetic_energy_and_motion": "O 52%, Ti 24%, Si 17%; bends SiO₄ groups"}, {"frequency_cm-1": 498, "symmetry": "A′", "area_percent_of_strongest": 1, "kinetic_energy_and_motion": "O 54%, Si 26%; bends SiO₄ groups"}, {"frequency_cm-1": 503, "symmetry": "A″", "area_percent_of_strongest": "<1", "kinetic_energy_and_motion": "O 77%"}, {"frequency_cm-1": 539, "symmetry": "A′", "area_percent_of_strongest": 1, "kinetic_energy_and_motion": "O 83%"}, {"frequency_cm-1": 559, "symmetry": "A″", "area_percent_of_strongest": "<1", "kinetic_energy_and_motion": "O 67%; bends SiO₄ groups"}, {"frequency_cm-1": 567, "symmetry": "A′", "area_percent_of_strongest": "<1", "kinetic_energy_and_motion": "O 63%, Si 21%; stretches Ti–O"}, {"frequency_cm-1": 589, "symmetry": "A″", "area_percent_of_strongest": "<1", "kinetic_energy_and_motion": "O 70%; bends SiO₄ groups"}, {"frequency_cm-1": 601, "symmetry": "A″", "area_percent_of_strongest": "<1", "kinetic_energy_and_motion": "O 62%, Si 24%; bends SiO₄ groups"}, {"frequency_cm-1": 621, "symmetry": "A′", "area_percent_of_strongest": 4, "kinetic_energy_and_motion": "O 76%, Si 20%; bends SiO₄ groups"}, {"frequency_cm-1": 734, "symmetry": "A″", "area_percent_of_strongest": 1, "kinetic_energy_and_motion": "O 82%; stretches Ti–O"}, {"frequency_cm-1": 863, "symmetry": "A′", "area_percent_of_strongest": "<1", "kinetic_energy_and_motion": "O 59%, Si 40%; stretches Si–O antisymmetrically"}, {"frequency_cm-1": 876, "symmetry": "A″", "area_percent_of_strongest": "<1", "kinetic_energy_and_motion": "O 64%, Si 36%; stretches Si–O antisymmetrically"}, {"frequency_cm-1": 905, "symmetry": "A″", "area_percent_of_strongest": "<1", "kinetic_energy_and_motion": "O 73%, Si 25%; stretches Si–O"}, {"frequency_cm-1": 909, "symmetry": "A′", "area_percent_of_strongest": 1, "kinetic_energy_and_motion": "O 69%, Si 31%; stretches Si–O antisymmetrically"}, {"frequency_cm-1": 921, "symmetry": "A′", "area_percent_of_strongest": 2, "kinetic_energy_and_motion": "O 68%, Si 31%; stretches Si–O antisymmetrically"}, {"frequency_cm-1": 936, "symmetry": "A″", "area_percent_of_strongest": "<1", "kinetic_energy_and_motion": "O 78%, Si 21%; stretches Si–O"}, {"frequency_cm-1": 952, "symmetry": "A′", "area_percent_of_strongest": 1, "kinetic_energy_and_motion": "O 85%; stretches Si–O"}, {"frequency_cm-1": 1009, "symmetry": "A″", "area_percent_of_strongest": "<1", "kinetic_energy_and_motion": "O 70%, Si 29%; stretches Si–O antisymmetrically"}], "optical_modes_by_where_symmetry_allows_them": {"Raman and infrared": "22A′ + 23A″"}, "mean_electronic_permittivity": 3.9}, "ground_state": {"method": "r²SCAN", "program": "dft", "energy_above_hull_meV_per_atom": 62, "magnetic_order": "none"}, "notes_on_the_results": {"notes": ["In the vibration at 101 cm⁻¹, with the largest move of an atom taken as 0.1 Å, the first-order changes of length include −0.12 to +0.14 Å for Ti–O (1.84 to 2.05 Å long, and changing most at 1.97) and −0.01 to +0.04 Å for Mg–O (2.00 to 2.22 Å long, and changing most at 2.22).", "For the three strongest lines, the sites with at least 15% of the kinetic energy are: Ti (58%) in the A′ line at 101 cm⁻¹; Ti (38%), Mg (19%) and O1 (18%) in the A′ line at 154 cm⁻¹; O3 (30%), O5 (25%) and Ti (18%) in the A′ line at 163 cm⁻¹. An element's sites are numbered in the structure's order.", "Polar modes are given at their transverse frequencies, with only the Raman area that is scattered within about 15 cm⁻¹ of those. Their longitudinal and oblique waves scatter at other frequencies, up to 1048 cm⁻¹, and are left out of the lines, the total and the shares.", "The remaining notes are on the crystal's structure and ground state.", "The crystal's relaxation moved far from the starting structure."]}, "run_times": {"this_property": ["r²SCAN DFPT Γ-point phonons, permittivity and Born charges with their ground state (16 atoms, 63 k-points, further k-points of its own for the field's response): 73 s on 16 vCPUs (Intel Xeon).", "r²SCAN DFPT Γ-point phonons with their ground state (16 atoms, 245 k-points): 88 s on 16 vCPUs (Intel Xeon).", "r²SCAN DFPT Raman tensors and χ⁽²⁾ with their ground state (16 atoms, 3×3×3 k-mesh, 100-point k-mesh for the density and further k-points of its own for the field's response): 2.3 min on 16 vCPUs (Intel Xeon).", "Together these used 80 vCPU-minutes."]}}